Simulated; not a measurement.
{"formula": "HfNb4In", "space_group": "Cmmm", "property": "relaxed structure and formation energy", "method": {"name": "r²SCAN", "program": "dft", "known_error": "On alloys and other crystals with few anions or none in our tests, it missed measured formation enthalpies by 0.05 eV per atom and volumes by 1.5% on average. Its competing phases and elements may have used any of our builds. Put on one zero, their energies agreed within 0.13 meV per atom in nine of ten, but about one magnetic run in fifty ended in another state."}, "notes": ["A learned potential took the relaxation's first steps, and DFT finished it. No distortion of lower symmetry was looked for, except any that an order of spins or orbitals brings, so the crystal may be unstable against one.", "The values with spin–orbit coupling rest on a further run, with no atom moved. All the others leave it out.", "The hull is built from a list of measured and predicted phases of these elements, in the same method. Most of those were relaxed by a learned potential and then loosely by DFT, which in a few left the potential's cell as it was.", "In our tests the cohesive energies of 22 transition metals missed by 0.4 eV per atom on average, and a compound carries its elements' errors in proportion.", "The states at the Fermi level are averaged over about 0.1 eV.", "A label such as Nb1 counts that element's sites, in the structure's order.", "The formation energy is relative to hcp Hf, bcc Nb and tetragonal In.", "Our list of phases has no other structure of this formula, so none was compared."], "structure": {"cell": {"a": 4.892, "b": 9.973, "c": 4.798}, "sites": [["Hf", "2a", 0, 0, 0], ["Nb", "4i", 0, 0.3111, 0], ["Nb", "4j", 0, 0.1789, 0.5], ["In", "2c", 0.5, 0, 0.5]], "relaxed_in": "r²SCAN", "before_relaxation": {"source": "a calculated one from the Alexandria database", "space_group": "Cmmm", "cell": {"a": 4.88, "b": 10.05, "c": 4.82}, "sites": [["Hf", "2a", 0, 0, 0], ["Nb", "4i", 0, 0.3127, 0], ["Nb", "4j", 0, 0.1787, 0.5], ["In", "2c", 0.5, 0, 0.5]]}}, "values": {"formation_energy_eV_per_atom": -0.002, "energy_above_hull_meV_per_atom": 91, "cohesive_energy_eV_per_atom": 5.75, "band_gap_eV": 0.0, "states_at_fermi_level_per_eV_per_atom": 0.7, "unenhanced_sommerfeld_coefficient_mJ_per_K2_per_mol_of_atoms": 1.65, "density_g_per_cm3": 9.43, "volume_Å3_per_atom": 19.51, "magnetic_order": "none", "formation_energy_with_spin_orbit_eV_per_atom": -0.004, "band_gap_with_spin_orbit_eV": 0.0, "states_at_fermi_level_with_spin_orbit_per_eV_per_atom": 0.7, "dimensions_of_bonding": 3, "is_polar": false, "nearest_neighbours_Å": {"Nb–Nb": 2.73, "Hf–Nb": 2.99, "Nb–In": 3.03}, "neighbours": {"Hf": "10 Nb (4 at 2.99, 4 at 3.09 and 2 at 3.10 Å) and 4 In at 3.43 Å", "Nb1": "8 Nb (2 at 2.73, 2 at 2.74 and 4 at 3.43 Å), 2 In at 3.05 Å and 3 Hf (2 at 3.09 and 1 at 3.10 Å)", "Nb2": "9 Nb (4 at 2.74 to 2.83 and 5 at 3.43 to 3.57 Å), 2 Hf at 2.99 Å and 3 In (2 at 3.03 and 1 at 3.20 Å)", "In": "10 Nb (4 at 3.03, 4 at 3.05 and 2 at 3.20 Å) and 4 Hf at 3.43 Å"}, "lowest_mixture_of_other_formulas": [{"formula": "Hf2Nb2In", "space_group": "I4/mmm", "share_of_atoms": 0.417, "formation_energy_eV_per_atom": -0.153, "structure_is_by_analogy": true}, {"formula": "Nb3In", "space_group": "P4/mmm", "share_of_atoms": 0.333, "formation_energy_eV_per_atom": -0.085, "structure_is_from": "Alexandria"}, {"formula": "Nb", "share_of_atoms": 0.25}], "energy_above_that_mixture_meV_per_atom": 91}, "notes_on_the_results": {"notes": ["No lower state came from starting with parallel or opposed spins."]}, "run_times": {"relaxation_and_ground_state": ["The learned potential PET-MAD, first guess at the structure, which DFT may not use (6 atoms): 15 s on 4 vCPUs (AMD EPYC).", "r²SCAN single point, 13 runs: from 8 s (6 atoms, 300 k-points, light settings) to 50 s (12 atoms, 150 k-points, spin-polarised, light settings) on 4 vCPUs, summing to 5.0 min.", "r²SCAN relaxation (6 atoms, 320 k-points, 6 steps): 37 s on 4 vCPUs (Intel Xeon).", "r²SCAN single point with band energies (6 atoms, 420 k-points, bands at 312 k-points): 7 s on 16 vCPUs (AMD EPYC).", "r²SCAN single point with density of states (6 atoms, 162 k-points, 1,296-point k-mesh for the density of states): 18 s on 4 vCPUs (Intel Xeon).", "r²SCAN+SOC single point with density of states (6 atoms, 162 k-points, 1,296-point k-mesh for the density of states): 19 s on 16 vCPUs (AMD EPYC).", "Together these used 31 vCPU-minutes."]}}